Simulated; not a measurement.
{"title": "SiH₂CH₃* → SiH(CH₃)* + H*, at the two atoms of one dimer (Ge–SiH₂CH₃ and Ge–H) on Ge(001)-2×1", "sort": "decomposition of an adsorbed fragment", "process": "epitaxy on Ge from the vapour, or its doping, pretreatment or contamination", "equation": "SiH₂CH₃* → SiH(CH₃)* + H*", "surface": "Ge(001)-2×1: rows of dimers, eight to a cell. It is clean but for the reacting site. The site is the two atoms of one dimer (Ge and Ge), of which the first bears SiH₂CH₃ and the second H. In the equation, * marks a group on the surface.", "series": [{"series": "decomposition of an adsorbed fragment, as the reaction changes (crystal: Ge; face: (001)-2×1; cover of the other sites: none; site: the two atoms of one dimer; other atom's group: H)", "what_changes": "the reaction", "here": "SiH₂CH₃* → SiH(CH₃)* + H*, at the two atoms of one dimer (Ge–SiH₂CH₃ and Ge–H)"}, {"series": "decomposition of an adsorbed fragment, as the crystal changes (reaction: SiH₂CH₃* → SiH(CH₃)* + H*; face: (001)-2×1; cover of the other sites: none; site: the two atoms of one dimer; other atom's group: H)", "what_changes": "the crystal", "here": "Ge, at the two atoms of one dimer (Ge–SiH₂CH₃ and Ge–H)"}, {"series": "decomposition of an adsorbed fragment, as the site changes (reaction: SiH₂CH₃* → SiH(CH₃)* + H*; crystal: Ge; face: (001)-2×1; cover of the other sites: none; other atom's group: H)", "what_changes": "the site", "here": "at the two atoms of one dimer (Ge–SiH₂CH₃ and Ge–H)"}], "method": {"slab": "The slab has 7 atomic layers, and was built at the bulk's r²SCAN+rVV10 lattice constants. Its lowest two layers are held, as is the underside's ending of H. The top's reconstruction and cover were chosen, and weren't tested against others. For this record DFT relaxed all but the 64 held atoms of the slab's 152 (Ge₁₁₂SiCH₃₈), in a periodic cell of 16.00 by 16.00 Å at 90° (2.56 nm²) that is 27.5 Å high.", "dft": "Plane-wave PAW DFT in our DFT code, with a cutoff of 510 eV (around which the plane waves fade out), the single k-point (0.25, 0.25), Gaussian smearing of 0.02 eV and a dipole correction. Structures were converged on r²SCAN+rVV10's own forces, to 0.03 eV/Å unless a doubt says otherwise, by our optimiser, in which a learned potential only chooses the next point. Each energy is then a single point with a search for lower electronic states, magnetic ones included. The values in HSE06-D3(BJ), rev-vdW-DF2 and RPBE are such single points on r²SCAN+rVV10's structures, and not those methods' own minima or saddles. RPBE has no dispersion term, so can put a state that dispersion binds, as it does a large adsorbed molecule, far too high.", "search": "Paths were searched with the potential PET-MAD (PET-MAD-S 1.6, learned from r²SCAN without spin), with D3(BJ) added. From 7 choices of reacting atoms it relaxed 103 poses with the bonds half made, tried to climb from 15 of them to saddles, and drove the bonds from 10 other starts, and found 5 paths, repeats included. The choices were of these sorts: the group's H moves to a surface Ge atom that is two bonds from its site, and its Si atom bonds to a surface Ge atom that is bonded to its site; the group's H moves to a surface Ge atom that is two bonds from its site, and its Si atom bonds to a surface Ge atom that is two bonds from its site; the group's H moves to a surface Ge atom that is three or more bonds from its site, and its Si atom bonds to a surface Ge atom that is bonded to its site; the group's H moves to a surface Ge atom that is three or more bonds from its site, and its Si atom bonds to a surface Ge atom that is two bonds from its site. 2 of the lowest paths were then tried in DFT. The record gives one that runs downhill from the gas if there is one, and otherwise the lowest, preferring those without side reactions. Each saddle has a negative curvature in DFT, and was followed down on both sides. A lower path, or another reaction altogether, may exist.", "zero_point_terms": "They are harmonic, from the vibrations of 16 atoms at and around the reacting bonds, with all the others held. Each is for r²SCAN+rVV10's own states, and needn't suit a method whose value is between others.", "warnings": "The optimiser's points go through the program's interface for dynamics, which can warn of a trajectory's energy whenever the search jumps to an unrelated structure. A real change of electronic state at a given structure shows against its single point, and is then listed as a doubt."}, "known_errors": ["This sort of step missed our check against measurements. Against a barrier that we estimated from the measured lifetime of SiH₃ on Si(001) and an assumed prefactor, with zero-point terms added and the lowest of our mechanisms, r²SCAN+rVV10 was 0.34 eV too low (36% of its size). On the same structures the error was 0.34 eV (37%) in HSE06-D3(BJ), 0.53 eV (56%) in rev-vdW-DF2, 0.40 eV (43%) in RPBE.", "In 94 random steps of this kind, a second search with two to four times the tries found a path more than 0.1 eV lower, or one with no barrier, in 6, where barriers averaged 1.0 eV. Six slower ones hadn't ended, and neither search can find a mechanism that wasn't among its routes.", "On our structures, mostly of non-metals, VASP's single points repeated 133 of r²SCAN+rVV10's barriers to 0.008 eV on average (1% of their mean size), and 159 reaction energies to 0.012 eV (1%). A finer k-mesh moved such values by under 0.01 eV on average (under 1%), and by 0.17 eV at most.", "Energies are electronic ones, extrapolated to no smearing, with no zero-point, thermal or entropy terms and no spin–orbit coupling. They hold for this slab and coverage, and the slab's size wasn't varied for this case."], "reacting_bonds": {"site_and_mechanism": "the group's H moves to a surface Ge atom that is two bonds from its site, and its Si atom bonds to a surface Ge atom that is two bonds from its site", "bonds_to_form": ["H151–Ge15", "Si146–Ge7"], "bonds_to_break": ["Si146–H151"]}, "outcome": "Two saddles were found on the path.", "values": [{"quantity": "barrier"}, {"quantity": "reverse barrier"}, {"quantity": "reaction energy", "definition": "The energy of the path's end less that of the surface before the step. It's negative where the step releases energy. The product is the minimum in which this path ends, and may not be the lowest.", "eV": {"r²SCAN+rVV10": 0.14, "HSE06-D3(BJ)": 0.27, "rev-vdW-DF2": 0.26, "RPBE": 0.23}, "agreement": "The slab's 3 methods with dispersion agree on the sign, and span 0.13 eV, or 93% of r²SCAN+rVV10's value. RPBE, without dispersion, has the same sign as r²SCAN+rVV10.", "zero_point_term_to_add_eV": {"r²SCAN+rVV10": -0.01}}, {"quantity": "reaction energy to the lowest product found", "definition": "The same equation's energy, to the lowest product of a separate search over sites and conformers, which was built by rule and relaxed by DFT. No path to that product was calculated. This case's series take this value. Its route or site, before it relaxed: the group's Si atom bridges to a Ge atom of the next dimer along the row, and what it loses takes that dimer's other atom. In it Ge15 is bonded to Ge27, Si146, Ge16 and Ge31; Ge16 is bonded to H151, Ge28, Ge32 and Ge15; Si146 is bonded to H152, C147, Ge11 and Ge15; H151 is bonded to Ge16.", "eV": {"r²SCAN+rVV10": -0.2, "HSE06-D3(BJ)": -0.12, "rev-vdW-DF2": -0.02, "RPBE": -0.06}, "agreement": "The slab's 3 methods with dispersion agree on the sign, and span 0.18 eV, or 90% of r²SCAN+rVV10's value. RPBE, without dispersion, has the same sign as r²SCAN+rVV10."}], "notes": ["The search met a form of the surface 0.05 eV below the one that it began from, and energies count from the lower. A state that doesn't share that form may be too high by about as much.", "Where two minima follow each other on the path, the saddle between them wasn't located. They can differ in conformation or in bonding."], "states": {"about": "All of these are r²SCAN+rVV10's, unless a key names another method. An atom's number is its place in the cell, and a bonded neighbour is any atom within about 1.3 times the sum of the covalent radii, which at a saddle can be a mere contact. Energies count from the surface before the step, with any arriving gas far away. An imaginary wavenumber is from DFT's curvature along a direction that the optimiser's model gave, so its size is a lower limit. Stiff vibrations are the harmonic ones above 1300 cm⁻¹, of the atoms around the reacting bonds alone. Bader's charges are left out where their basins were doubtful, and on a slab with covalent bonds between like atoms, where their signs can mislead. Löwdin's are on another scale, and are too positive by the electrons that their orbitals miss, as their mean shows. A slab's gap and edges are those of the whole thin slab at its k-points, surface states and underside included, so they aren't the material's own. Those points omit Γ, so they can overstate even the slab's gap, and serve only to compare states. The dipole is the whole cell's, and is positive where its positive end is on top.", "in_order": [{"state": "the surface before the step", "is": "a minimum", "energy_eV": 0.0, "lengths_Å": {"H151–Ge15": 6.27, "Si146–Ge7": 4.95, "Si146–H151": 1.49}, "stiff_vibrations_per_cm": [1442, 1448, 2190, 2199, 3009, 3089, 3101], "bonded_neighbours_Å": {"Ge7": "Ge19 2.44, Ge23 2.44, Ge8 2.51", "Ge15": "Ge31 2.44, Ge27 2.44, Ge16 2.51", "Si146": "H151 1.49, H152 1.49, C147 1.87, Ge11 2.37", "H151": "Si146 1.49"}, "loewdin_charges_e": {"Ge7": 0.2, "Ge15": 0.2, "Si146": 0.64, "H151": -0.08, "mean of all atoms": 0.03}, "gap_eV": {"r²SCAN+rVV10": 0.75, "HSE06-D3(BJ)": 1.1}, "band_edges_from_the_vacuum_eV": {"r²SCAN+rVV10": {"highest_filled": -5.07, "lowest_empty": -4.32}, "HSE06-D3(BJ)": {"highest_filled": -5.18, "lowest_empty": -4.07}}, "dipole_e_Å": 0.0}, {"state": "the path's start", "is": "a minimum", "energy_eV": 0.16, "lengths_Å": {"H151–Ge15": 4.05, "Si146–Ge7": 4.65, "Si146–H151": 1.49}}, {"state": "saddle 1", "is": "a saddle", "energy_eV": 0.94, "lengths_Å": {"H151–Ge15": 1.6, "Si146–Ge7": 5.84, "Si146–H151": 2.12}, "angles_deg": {"Si146–H151–Ge15": 99, "H151–Si146–Ge7": 166}, "imaginary_wavenumber_per_cm": 151, "stiff_vibrations_per_cm": [1427, 1440, 1807, 2187, 3019, 3103, 3120], "bonded_neighbours_Å": {"Ge7": "Ge8 2.49, Ge23 2.53, Ge19 2.54", "Ge15": "H151 1.60, Ge31 2.52, Ge27 2.52, Ge16 2.58, Si146 2.85", "Si146": "H152 1.49, C147 1.86, Ge11 2.34, Ge27 2.80, Ge15 2.85", "H151": "Ge15 1.60"}, "loewdin_charges_e": {"Ge7": -0.09, "Ge15": 0.05, "Si146": 0.73, "H151": -0.04, "mean of all atoms": 0.03}, "gap_eV": {"r²SCAN+rVV10": 0.69, "HSE06-D3(BJ)": 1.04}, "dipole_e_Å": 0.19, "other_bonds_since_the_reactants": "Ge27–Si146 formed"}, {"state": "intermediate 1", "is": "a minimum", "energy_eV": 0.81, "lengths_Å": {"H151–Ge15": 1.54, "Si146–Ge7": 5.23, "Si146–H151": 3.3}, "other_bonds_since_the_reactants": "Ge27–Si146 formed"}, {"state": "intermediate 2", "is": "a minimum", "energy_eV": 0.89, "lengths_Å": {"H151–Ge15": 1.55, "Si146–Ge7": 3.55, "Si146–H151": 4.96}, "other_bonds_since_the_reactants": "Ge23–Si146 formed"}, {"state": "saddle 2", "is": "a saddle", "energy_eV": 0.91, "lengths_Å": {"H151–Ge15": 1.55, "Si146–Ge7": 3.3, "Si146–H151": 5.12}, "angles_deg": {"Si146–H151–Ge15": 94, "H151–Si146–Ge7": 152}, "imaginary_wavenumber_per_cm": 35, "stiff_vibrations_per_cm": [1428, 1436, 2016, 2171, 3012, 3103, 3138], "bonded_neighbours_Å": {"Ge7": "Ge8 2.48, Ge19 2.51, Ge23 2.58", "Ge15": "H151 1.55, Ge27 2.46, Ge31 2.47, Ge16 2.58", "Si146": "H152 1.49, C147 1.86, Ge11 2.26, Ge23 2.58", "H151": "Ge15 1.55"}, "loewdin_charges_e": {"Ge7": -0.13, "Ge15": 0.07, "Si146": 0.66, "H151": -0.03, "mean of all atoms": 0.03}, "gap_eV": {"r²SCAN+rVV10": 0.66, "HSE06-D3(BJ)": 1.0}, "dipole_e_Å": 0.17, "other_bonds_since_the_reactants": "Ge23–Si146 formed"}, {"state": "the path's end", "is": "a minimum", "energy_eV": 0.14, "lengths_Å": {"H151–Ge15": 1.55, "Si146–Ge7": 2.47, "Si146–H151": 6.0}, "stiff_vibrations_per_cm": [1440, 1448, 2019, 2148, 3025, 3104, 3115], "bonded_neighbours_Å": {"Ge7": "Ge23 2.46, Ge8 2.49, Ge19 2.55, Si146 2.47", "Ge15": "H151 1.55, Ge27 2.47, Ge31 2.48, Ge16 2.58", "Si146": "H152 1.49, C147 1.87, Ge11 2.45, Ge7 2.47", "H151": "Ge15 1.55"}, "loewdin_charges_e": {"Ge7": -0.07, "Ge15": 0.07, "Si146": 0.6, "H151": -0.03, "mean of all atoms": 0.03}, "gap_eV": {"r²SCAN+rVV10": 0.68, "HSE06-D3(BJ)": 1.02}, "dipole_e_Å": 0.15}]}, "structures": {"about": "Positions in Å of the reacting groups and the atoms that hold them, with the vacuum along +z. The slab is periodic in its plane, so two bonded atoms may be printed a cell apart. The minima and saddles are r²SCAN+rVV10's.", "the path's start": "Ge7 8.50 3.98 15.69; Ge8 10.86 4.00 14.94; Ge11 8.72 7.97 15.35; Ge15 9.02 12.03 14.94; Ge16 11.40 11.97 15.74; Ge19 8.12 2.00 14.17; Ge23 8.12 5.92 14.12; Ge27 8.09 9.96 14.04; Ge31 8.07 14.14 14.14; Si146 7.84 8.20 17.55; C147 8.46 6.86 18.70; H151 8.23 9.55 18.03; H152 6.36 8.17 17.43", "saddle 1": "Ge7 8.51 3.95 15.74; Ge8 10.87 3.98 14.95; Ge11 8.75 7.96 15.29; Ge15 8.89 11.97 15.24; Ge16 11.41 11.94 15.80; Ge19 8.11 1.97 14.18; Ge23 8.08 5.86 14.14; Ge27 8.16 9.96 13.89; Ge31 8.08 14.08 14.13; Si146 7.97 9.68 16.67; C147 8.82 9.97 18.31; H151 8.07 11.80 16.60; H152 6.50 9.84 16.71", "saddle 2": "Ge7 8.54 3.83 15.67; Ge8 10.90 3.95 14.93; Ge11 8.87 8.22 15.28; Ge15 8.85 12.03 15.37; Ge16 11.39 11.97 15.81; Ge19 8.11 1.90 14.12; Ge23 8.05 5.84 14.14; Ge27 8.12 10.13 13.98; Ge31 8.12 14.05 14.15; Si146 7.48 6.86 16.44; C147 7.80 6.08 18.09; H151 8.09 11.94 16.71; H152 6.03 7.13 16.21", "the path's end": "Ge7 8.58 4.18 15.33; Ge8 11.03 4.01 14.89; Ge11 8.73 7.78 15.33; Ge15 8.82 12.00 15.43; Ge16 11.37 11.94 15.83; Ge19 8.05 1.94 14.25; Ge23 8.15 6.01 13.74; Ge27 8.09 9.97 14.22; Ge31 8.10 14.02 14.19; Si146 8.10 6.02 16.92; C147 8.85 5.97 18.63; H151 8.11 12.02 16.81; H152 6.61 5.99 16.99"}, "run_times": ["relaxations with the learned potential PET-MAD and D3(BJ) (152 atoms): 37 s on 8 vCPUs (Intel Xeon).", "r²SCAN+rVV10 relaxation in our DFT code, with the learned potential PET-MAD choosing the steps, 20 runs (152 to 154 atoms): 130 to 1,010 s each on 16 vCPUs (AMD EPYC, Intel Xeon).", "r²SCAN+rVV10 single point in our DFT code, with a search for lower electronic states, 29 runs (152 atoms): 242 to 1,155 s each on 16 vCPUs (AMD EPYC, AMD EPYC 9755, Intel Xeon, Intel Xeon 6975P-C).", "search for the step's paths with the learned potential PET-MAD and D3(BJ) (152 atoms): 4,184 s on 16 vCPUs (AMD EPYC).", "r²SCAN+rVV10 search for saddles and their ends in our DFT code, with the learned potential PET-MAD choosing the steps, 2 runs (152 atoms): 17,394 to 24,314 s each on 16 vCPUs (AMD EPYC).", "rev-vdW-DF2 single point in our DFT code, with a search for lower electronic states, 2 runs (152 atoms): 191 to 235 s each on 16 vCPUs (AMD EPYC).", "RPBE single point in our DFT code, with a search for lower electronic states, 2 runs (152 atoms): 215 to 257 s each on 16 vCPUs (AMD EPYC, Intel Xeon).", "HSE06-D3(BJ) single point in our DFT code, with a search for lower electronic states, 2 runs (152 atoms): 43 to 46 s each on one H100.", "rev-vdW-DF2 single points on 3 structures in our DFT code, with a search for lower electronic states, 2 runs (152 atoms): 777 to 782 s each on 16 vCPUs (AMD EPYC, Intel Xeon).", "RPBE single points on 3 structures in our DFT code, with a search for lower electronic states, 2 runs (152 atoms): 537 to 594 s each on 16 vCPUs (AMD EPYC).", "HSE06-D3(BJ) single points on 3 structures in our DFT code, with a search for lower electronic states, 2 runs (152 atoms): 137 to 142 s each on one H100.", "r²SCAN+rVV10 force constants by finite differences in our DFT code, 7 runs (152 atoms): 2,809 to 5,654 s each on 16 vCPUs (AMD EPYC, AMD EPYC 9755, Intel Xeon).", "search for the lowest product with the learned potential PET-MAD and D3(BJ) (152 atoms): 533 s on 16 vCPUs (AMD EPYC)."]}